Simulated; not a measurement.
{"material": "amorphous Si₃N₄", "defect": "interstitial N", "method": "These results are calculated by density functional theory, in the hybrid HSE06 unless a key names another functional. The film is modelled by 6 periodic cells, with no surface, which were chosen from 32 for a low energy, a wide gap and few dangling bonds. First learned NEP potentials quenched them from the melt at about 20 K/ps and a chosen density, with springs against gas molecules, and the learned PET-MAD-S 1.6 annealed those. r²SCAN then aged each by keeping whichever of over 100 local disturbances lowered it, and r²SCAN+rVV10 relaxed it to zero stress. Plain r²SCAN then relaxed its atoms once more. Each site is a random hollow of a cell. The film only relaxes about the defect, and isn't melted or annealed with it. The search can move the defect by a bond or more, and to another place at each charge. Our plane-wave PAW DFT code relaxed each charge at fixed volume and spin, first in r²SCAN (500 eV) from distorted starts and from the neighbouring charges' structures, and then in HSE06 (450 eV) from the best of those, at Γ. Spin–orbit coupling and zero-point motion are left out. Charged cells have Kumagai and Oba's correction, and vertical levels that of Gake et al., both in our own code, with the film's dielectric constants from perturbation theory in r²SCAN, at Γ in one to three of its cells.", "known_error": "In our tests, mostly on vacancies, H and main-group guests in oxides and nitrides, a site's thermodynamic level in HSE06 moved by 0.05 eV in VASP at the same structures (root mean square), by 0.2 in a cell four times as large, and by 0.2 with 60% more starts, which moved a mean of six sites by 0.1. Most hardly moved, and a few by 1 eV or more. Those starts moved HSE06's vertical levels by 0.4 eV, and formation energies in both HSE06 and r²SCAN by 0.2, apart from two sites in Si₃N₄. Where we compared them, HSE06's gaps of such cells lay from about 1.5 eV under measured ones (SiO₂ and AlN) to about 1 over (Nb₂O₅), so whether a level near an edge is in a real film's gap isn't settled.", "check_against_measurements": "We found no measured level of an identified defect in an amorphous nitride. In HSE06, eleven vertical levels in amorphous oxides were 0.9 eV from measured absorption, photoemission and detrapping energies (root mean square), which misses our bar of 0.6, though an absorption also has the attraction that these leave out. The error in a change was 1.2 eV, against 2.1 for predicting none. HSE06's thermodynamic levels in two silicate glasses failed against redox potentials in melts: under 80% of pairs were in order, and changes were worse than predicting none. A melt compensates each charge and these cells don't, and the errors follow the defect's charge, by about 1 eV for each unit.", "definitions": "A level is the Fermi level at which two relaxed charges are equal in energy, whatever barrier lies between them. A vertical level keeps the atoms of its first charge, and has no attraction between electron and hole. Each method's edges are its own highest filled and lowest empty levels of the same cell with nothing added. They can be tail states, and they and the film's own traps can lie on the miscoordinated atoms that a fast quench leaves. U is the level at which a charge gains an electron less that at which it loses one. It is given only at sites where every carrier is on or beside the defect, so its mean needn't be the difference of the mean levels. A carrier counts as spread if under about half of it lies in a sphere of 15 atoms' volume. So small a cell can't hold a shallow, hydrogen-like state. A state with no unpaired electron is spin-restricted. Each method has its own state of each charge, which is the lowest that it found, except that one with a spread carrier has to be 0.7 eV lower to count, and one with a carrier trapped elsewhere 0.5 eV. Charges that weren't tried can be lower, as the film itself can trap further carriers. A bond is any contact within 0.45 Å of the covalent radii's sum that no third atom bridges at over 80°. Formation energies have the Fermi level at the method's own valence edge, and exchange atoms with N₂ molecules. They leave out what the glass itself gained, where undoing the defect shows a gain. An atom's spin or share is that in its Voronoi cell.", "charges_tried": ["+1", "0", "−1", "−2", "−3"], "site": "1 of 6", "place_angstrom": [5.0, 8.71, 9.44], "the_host_cells_atoms_by_number_of_bonds_in_r2scan": {"N": {"2": 2, "3": 59, "4": 3}, "Si": {"4": 47, "5": 1}}, "structure_before_relaxing_made_from_the_r2scan_host": {"lattice_angstrom": [[10.575, -0.064, 0.261], [-0.064, 10.598, 0.263], [0.263, 0.264, 11.013]], "positions_angstrom": {"N1": [5.86, 10.84, 11.1], "N2": [1.04, 10.21, 10.11], "N3": [1.37, 6.85, 0.72], "N4": [6.43, 2.37, 1.78], "N5": [6.8, 9.66, 8.43], "N6": [8.39, 6.2, 10.45], "N7": [9.11, 1.7, 3.11], "N8": [3.41, 5.21, 10.64], "N9": [2.42, 2.71, 6.55], "N10": [6.67, 8.37, 11.04], "N11": [2.14, 8.82, 8.37], "N12": [4.31, 4.57, 7.54], "N13": [10.57, 7.93, 3.21], "N14": [2.46, 6.14, 8.75], "N15": [5.8, 4.85, 0.33], "N16": [7.61, 4.13, 3.67], "N17": [10.26, 10.36, 1.89], "N18": [6.0, 1.8, 7.98], "N19": [4.03, 0.7, 6.29], "N20": [7.78, 2.88, 6.27], "N21": [1.61, 2.52, 3.01], "N22": [7.38, 2.46, 10.07], "N23": [0.66, 5.0, 5.82], "N24": [8.38, 9.47, 3.97], "N25": [6.26, 0.21, 5.34], "N26": [8.85, 6.24, 7.53], "N27": [10.48, 2.3, 5.57], "N28": [8.78, 1.52, 8.12], "N29": [8.35, 6.68, 4.36], "N30": [3.2, 0.76, 8.81], "N31": [2.04, 1.33, 0.42], "N32": [7.31, 10.53, 1.84], "N33": [10.16, 8.44, 5.83], "N34": [1.06, 0.19, 6.83], "N35": [1.49, 5.61, 3.24], "N36": [4.04, 6.52, 1.69], "N37": [0.43, 5.0, 10.42], "N38": [5.37, 7.15, 4.33], "N39": [10.44, 2.09, 10.45], "N40": [3.53, 3.65, 1.97], "N41": [6.86, 6.54, 2.11], "N42": [10.54, 3.8, 8.13], "N43": [7.3, 8.27, 6.18], "N44": [0.49, 6.99, 7.58], "N45": [6.46, 5.39, 5.93], "N46": [9.54, 5.72, 2.01], "N47": [3.12, 4.54, 4.73], "N48": [3.68, 8.89, 10.78], "N49": [2.29, 3.32, 9.22], "N50": [8.63, 10.54, 10.34], "N51": [7.07, 4.43, 8.45], "N52": [9.64, 9.11, 8.41], "N53": [4.94, 8.86, 2.1], "N54": [4.69, 2.59, 10.42], "N55": [8.99, 0.14, 5.95], "N56": [4.15, 0.78, 2.23], "N57": [5.3, 2.98, 5.49], "N58": [2.66, 7.0, 5.89], "N59": [3.76, 9.32, 4.57], "N60": [6.28, 6.78, 8.38], "N61": [2.3, 9.06, 2.24], "N62": [4.75, 8.52, 6.75], "N63": [8.3, 3.71, 0.99], "N64": [0.56, 10.64, 4.13], "Si65": [5.8, 1.62, 9.67], "Si66": [0.72, 9.53, 2.73], "Si67": [7.63, 9.87, 5.49], "Si68": [2.42, 4.09, 3.21], "Si69": [3.72, 9.75, 2.94], "Si70": [4.95, 8.96, 0.35], "Si71": [2.12, 7.3, 7.59], "Si72": [2.7, 9.78, 9.67], "Si73": [0.77, 0.85, 11.01], "Si74": [4.17, 4.9, 0.93], "Si75": [7.39, 2.81, 8.03], "Si76": [10.58, 10.13, 5.98], "Si77": [6.89, 6.89, 5.23], "Si78": [8.92, 1.62, 9.87], "Si79": [9.34, 8.07, 4.35], "Si80": [0.84, 3.38, 6.35], "Si81": [9.26, 5.02, 0.46], "Si82": [5.87, 5.29, 7.54], "Si83": [10.4, 5.42, 7.49], "Si84": [5.35, 7.23, 2.63], "Si85": [7.79, 5.95, 8.82], "Si86": [7.97, 2.89, 2.5], "Si87": [0.63, 3.56, 9.45], "Si88": [6.81, 3.87, 5.22], "Si89": [6.26, 8.34, 7.6], "Si90": [1.91, 5.74, 4.95], "Si91": [9.7, 7.76, 7.34], "Si92": [5.56, 1.5, 6.33], "Si93": [8.32, 10.19, 8.65], "Si94": [6.71, 3.36, 0.37], "Si95": [8.81, 0.06, 2.5], "Si96": [3.34, 4.7, 8.97], "Si97": [7.46, 9.94, 11.36], "Si98": [8.1, 5.7, 3.0], "Si99": [3.16, 2.06, 9.98], "Si100": [0.45, 6.52, 2.19], "Si101": [6.74, 6.39, 0.4], "Si102": [1.89, 6.0, 10.43], "Si103": [9.05, 1.78, 6.37], "Si104": [2.88, 2.01, 1.82], "Si105": [3.81, 3.69, 6.05], "Si106": [0.2, 1.76, 3.68], "Si107": [4.66, 10.0, 5.84], "Si108": [2.61, 1.06, 7.12], "Si109": [0.65, 9.73, 8.48], "Si110": [2.79, 7.73, 1.17], "Si111": [4.08, 7.78, 5.33], "Si112": [5.81, 0.81, 1.54], "N113": [5.0, 8.71, 9.44]}}, "gap_in_hse06_ev": 4.44, "gap_in_r2scan_ev": 3.48, "levels": [{"charges": "+1/0", "above_valence_edge_in_hse06_ev": 0.24, "below_conduction_edge_in_hse06_ev": 4.19, "above_valence_edge_in_r2scan_ev": -0.46}, {"charges": "0/−1", "above_valence_edge_in_hse06_ev": 0.58, "below_conduction_edge_in_hse06_ev": 3.85, "above_valence_edge_in_r2scan_ev": 0.04}, {"charges": "−1/−2", "above_valence_edge_in_hse06_ev": 3.78, "below_conduction_edge_in_hse06_ev": 0.65, "above_valence_edge_in_r2scan_ev": 2.84}, {"charges": "−2/−3", "above_valence_edge_in_hse06_ev": 2.82, "below_conduction_edge_in_hse06_ev": 1.62, "above_valence_edge_in_r2scan_ev": 2.22}, {"charges": "−1/−3", "above_valence_edge_in_hse06_ev": 3.3, "below_conduction_edge_in_hse06_ev": 1.14, "above_valence_edge_in_r2scan_ev": 2.53}], "vertical_levels": [{"from_charge": "+1", "to_charge": "0", "above_valence_edge_in_hse06_ev": 2.34, "below_conduction_edge_in_hse06_ev": 2.1}, {"from_charge": "0", "to_charge": "−1", "above_valence_edge_in_hse06_ev": 1.66, "below_conduction_edge_in_hse06_ev": 2.78}, {"from_charge": "−2", "to_charge": "−1", "above_valence_edge_in_hse06_ev": 0.56, "below_conduction_edge_in_hse06_ev": 3.87}, {"from_charge": "−2", "to_charge": "−3", "above_valence_edge_in_hse06_ev": 4.31, "below_conduction_edge_in_hse06_ev": 0.13}, {"from_charge": "−3", "to_charge": "−2", "above_valence_edge_in_hse06_ev": 1.59, "below_conduction_edge_in_hse06_ev": 2.84}], "u_by_charge_in_hse06_ev": {"0": 0.34, "−1": 3.2, "−2": -0.96}, "states_in_hse06": [{"charge": "+1", "unpaired_electrons": 0, "carriers": "on or beside the defect", "lowest_of_the_charges_tried_at_fermi_levels": "below 0.24 eV", "formation_energy_in_hse06_ev": 1.64, "formation_energy_in_r2scan_ev": 2.19, "correction_included_in_hse06_ev": 0.3, "bonds_of_the_added_N": "N at 1.24, Si at 1.89 Å", "N_atoms_that_moved_over_1.2_angstrom_and_may_have_moved_the_defect": 1, "new_bonds_between_anions": ["N5–N113 at 1.24 Å"], "other_minima": [{"uncorrected_energy_over_this_in_hse06_ev": -0.05, "unpaired_electrons": 2, "carriers": "some trapped elsewhere in the film"}, {"uncorrected_energy_over_this_in_hse06_ev": 0.24, "unpaired_electrons": 0}], "unpaired_electrons_tried_in_either_method": [0, 2], "starts": {"HSE06": 3, "r²SCAN": 22}, "largest_force_ev_per_angstrom": 0.015, "relaxed_positions_of_atoms_that_moved_over_0.15_angstrom": {"N18": [5.95, 1.95, 7.87], "N55": [8.92, 0.11, 6.16], "Si65": [5.82, 1.44, 9.56], "Si93": [8.52, 10.37, 8.45], "N113": [5.87, 10.37, 8.94]}}, {"charge": "0", "unpaired_electrons": 1, "carriers": "on or beside the defect", "lowest_of_the_charges_tried_at_fermi_levels": "above 0.24 eV and below 0.58 eV", "formation_energy_in_hse06_ev": 1.89, "formation_energy_in_r2scan_ev": 1.73, "bonds_of_the_added_N": "N at 1.34, Si at 1.78, Si at 1.79 Å", "N_atoms_that_moved_over_1.2_angstrom_and_may_have_moved_the_defect": 1, "new_bonds_between_anions": ["N10–N113 at 1.34 Å"], "atoms_with_most_spin": [{"atom": "N113", "spin": 0.4}, {"atom": "N10", "spin": 0.35, "from_the_added_atom_angstrom": 1.3, "bonds": "N at 1.34, Si at 1.75, Si at 1.89 Å"}], "unpaired_electrons_tried_in_either_method": [1, 3], "starts": {"HSE06": 1, "r²SCAN": 26}, "largest_force_ev_per_angstrom": 0.023, "relaxed_positions_of_atoms_that_moved_over_0.15_angstrom": {"N5": [6.79, 9.53, 8.51], "N6": [8.33, 6.05, 10.42], "N10": [7.61, 8.69, 10.86], "N15": [5.73, 4.69, 0.33], "N20": [7.66, 2.78, 6.1], "N28": [8.87, 2.04, 8.06], "N32": [7.31, 10.67, 1.98], "N42": [10.71, 3.88, 8.13], "N50": [8.73, 10.72, 10.3], "N52": [9.66, 8.94, 8.54], "Si75": [7.38, 2.85, 7.85], "Si78": [8.96, 1.77, 9.7], "Si93": [8.24, 9.46, 9.25], "Si97": [7.61, 10.34, 11.46], "Si101": [6.67, 6.11, 0.39], "N113": [6.44, 8.03, 10.93]}}, {"charge": "−1", "unpaired_electrons": 0, "carriers": "on or beside the defect", "lowest_of_the_charges_tried_at_fermi_levels": "above 0.58 eV and below 3.30 eV", "formation_energy_in_hse06_ev": 2.47, "formation_energy_in_r2scan_ev": 1.77, "correction_included_in_hse06_ev": 0.09, "bonds_of_the_added_N": "N at 1.46, Si at 1.71, Si at 1.73 Å", "N_atoms_that_moved_over_1.2_angstrom_and_may_have_moved_the_defect": 1, "new_bonds_between_anions": ["N10–N113 at 1.46 Å"], "unpaired_electrons_tried_in_either_method": [0, 2], "starts": {"HSE06": 2, "r²SCAN": 24}, "largest_force_ev_per_angstrom": 0.006, "relaxed_positions_of_atoms_that_moved_over_0.15_angstrom": {"N6": [8.32, 6.03, 10.41], "N10": [7.69, 8.66, 10.9], "N20": [7.65, 2.77, 6.11], "N28": [8.87, 2.04, 8.06], "N32": [7.31, 10.67, 2.0], "N42": [10.71, 3.88, 8.14], "N50": [8.73, 10.73, 10.33], "N52": [9.63, 8.93, 8.56], "Si75": [7.38, 2.84, 7.87], "Si78": [8.96, 1.75, 9.71], "Si93": [8.19, 9.41, 9.34], "Si97": [7.65, 10.25, 11.51], "Si101": [6.66, 6.19, 0.37], "N113": [6.39, 8.0, 10.84]}}, {"charge": "−2", "unpaired_electrons": 1, "carriers": "on or beside the defect", "formation_energy_in_hse06_ev": 6.25, "formation_energy_in_r2scan_ev": 4.61, "correction_included_in_hse06_ev": 0.58, "bonds_of_the_added_N": "Si at 1.66, Si at 1.68 Å", "N_atoms_that_moved_over_1.2_angstrom_and_may_have_moved_the_defect": 2, "atoms_with_most_spin": [{"atom": "N113", "spin": 0.61}, {"atom": "N10", "spin": 0.32, "from_the_added_atom_angstrom": 2.2, "bonds": "Si at 1.70, Si at 1.81, Si at 2.01 Å"}], "unpaired_electrons_tried_in_either_method": [1], "starts": {"HSE06": 1, "r²SCAN": 22}, "largest_force_ev_per_angstrom": 0.034, "relaxed_positions_of_atoms_that_moved_over_0.15_angstrom": {"N5": [6.84, 9.45, 8.55], "N6": [8.35, 6.02, 10.35], "N10": [7.9, 8.52, 11.04], "N20": [7.64, 2.74, 6.1], "N28": [8.88, 2.02, 8.07], "N32": [7.31, 10.64, 2.01], "N42": [10.71, 3.87, 8.14], "N48": [3.57, 9.06, 10.89], "N50": [8.68, 10.71, 10.35], "N52": [9.64, 8.91, 8.57], "N60": [6.28, 6.67, 8.24], "Si78": [8.93, 1.73, 9.72], "Si93": [8.22, 9.3, 9.43], "Si97": [7.67, 10.12, 11.56], "N113": [5.83, 7.75, 10.71]}}, {"charge": "−3", "unpaired_electrons": 0, "lowest_of_the_charges_tried_at_fermi_levels": "above 3.30 eV", "formation_energy_in_hse06_ev": 9.07, "formation_energy_in_r2scan_ev": 6.83, "correction_included_in_hse06_ev": 1.53, "bonds_of_the_added_N": "Si at 1.61, Si at 1.64 Å", "N_atoms_that_moved_over_1.2_angstrom_and_may_have_moved_the_defect": 2, "unpaired_electrons_tried_in_either_method": [0], "starts": {"HSE06": 2, "r²SCAN": 12}, "largest_force_ev_per_angstrom": 0.02, "relaxed_positions_of_atoms_that_moved_over_0.15_angstrom": {"N1": [6.02, 10.75, 11.13], "N5": [6.91, 9.41, 8.58], "N6": [8.34, 6.07, 10.37], "N10": [8.18, 8.59, 11.08], "N15": [5.75, 4.67, 0.39], "N20": [7.61, 2.73, 6.09], "N28": [8.88, 2.07, 8.06], "N32": [7.33, 10.61, 2.02], "N36": [3.9, 6.46, 1.83], "N42": [10.73, 3.88, 8.14], "N48": [3.55, 9.1, 10.91], "N50": [8.71, 10.77, 10.31], "N52": [9.68, 8.93, 8.53], "N54": [4.7, 2.38, 10.48], "N60": [6.27, 6.68, 8.23], "Si78": [8.94, 1.78, 9.71], "Si93": [8.3, 9.32, 9.45], "Si97": [7.74, 10.15, 11.54], "Si101": [6.96, 6.87, 0.28], "N113": [5.77, 7.69, 10.76]}}]}